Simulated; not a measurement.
{"reaction": "La(NEtMe)3 + NH3 → La(NH2)(NEtMe)2 + HNEtMe", "what": "Exchange of NEtMe in tris(ethylmethylamido)lanthanum with NH3, in the gas", "ligands": {"NEtMe": "ethylmethylamido", "NH2": "amido"}, "about": "Each species is calculated as one uncharged molecule in vacuum, in its lowest form found, whatever its form in a real solid, liquid or vapour. Molecules are chosen to fill series, and some have never been made.", "series": ["Exchange of NEtMe in M(NEtMe)3 with NH3, in the gas", "Exchange of X in LaX3 with NH3, in the gas"], "method": {"program": "The DFT code, in Gaussian basis sets, with all electrons and scalar relativity (X2C).", "structures": "Shapes, conformers and spins were searched with the learned potential OrbMol-v2. The lowest few of each spin were then relaxed in PBE0-D3(BJ), which also gave the harmonic vibrations. That used x2c-TZVPPall on C and H, and the energies' basis on other atoms.", "energies": "Single points on those structures, each with a search for lower electronic states, in x2c-TZVPPall (quadruple zeta from K on) with added diffuse functions, and with no counterpoise correction. Open shells are unrestricted, and so is a singlet where that lowers it. Each species has the spin that is lowest in ωB97M-V, which is the main method. ωB97M(2) is a double hybrid.", "CCSD(T)": "On restricted Hartree–Fock orbitals, in x2c-TZVPPall, plus MP2's change on going to x2c-QZVPPall with added diffuse functions. Hf to Hg instead have cc-pwCVTZ-PP and cc-pwCVQZ-PP, with core potentials. The valence is correlated, with any shells just under it, and the rest is frozen. It isn't extrapolated to a complete basis.", "thermal_terms": "An ideal gas at 1 bar, of rigid rotors with PBE0-D3(BJ)'s unscaled harmonic vibrations. The entropy of modes under about 100 cm⁻¹ is damped by Grimme's formula. Only one conformer counts, so entropies and free energies of floppy molecules are rough. All the methods share these terms, and the spin–orbit shift.", "charges_and_bond_orders": "Intrinsic charges and spin populations come from the DFT code's own form of intrinsic atomic orbitals, and bond orders are Wiberg–Mayer indices in similar orbitals.", "spin_orbit_coupling": "Its shift is that of self-consistent two-component PBE0, in a triple-zeta basis with spin–orbit core potentials on heavy atoms. A light degenerate radical has its first-order lowering instead, and a free F, Cl or Br atom has its hydride's shift plus that lowering (an atom's from the DFT code's built-in PBE atom)."}, "check_against_measurements": "This reaction counts as unchecked, as the check had too few cases like it. On 30 measured exchange enthalpies (nearly all the mean, per ligand, of replacing all of a centre's halides, methyls or hydrides with HF or water), ωB97M-V is off by a mean of 5 kJ/mol (11%), and passes the marks that were set beforehand.", "check_of_the_search": "Of 139 random reactions that were searched again, with 2.5 times the effort and other random starts, 0 of 263 species and 2 of 32 saddles came out over 4 kJ/mol lower. The largest fall in a barrier was 41 kJ/mol (13%). The reaction enthalpies moved by a mean of 0.1 kJ/mol (0.04%). That leaves out 1 whose repeat hadn't ended.", "products_less_reactants": {"enthalpy_at_298_K_kJ_per_mol": {"ωB97M-V": -1.2, "PBE0-D3(BJ)": 1.1, "r²SCAN-D4": 3.5, "ωB97M(2)": -0.3, "CCSD(T)": 0.9}, "agreement": "The 5 values leave its sign open, as at least one is within 4 kJ/mol of zero. They span 5 kJ/mol.", "its_parts_kJ_per_mol": {"ωB97M-V electronic energy": -3.4, "spin–orbit shift": 0.0, "PBE0-D3(BJ) zero-point energy": 5.5, "heating to 298 K": -3.3}, "PBE0-D3(BJ)_entropy_at_298_K_J_per_mol_K": 32, "ωB97M-V_Gibbs_energy_at_1_bar_kJ_per_mol": {"298 K": -11, "500 K": -19, "700 K": -28}, "D3(BJ)_dispersion's_part_of_PBE0's_value_kJ_per_mol": 14.8}, "barrier": {"path": "One step, in the reactant's spin, in which one molecule of the co-reactant binds to the centre, and passes a hydrogen to the leaving ligand's donor atom. No other mechanism was searched, and one may be faster. Any complex of the two reactants isn't calculated here. Where a Lewis acid meets a base such as NH3 or H2O, the barrier from their complex can be higher by 100 kJ/mol or more.", "search": "It's the lowest found in 48 tries with the learned potential OrbMol-v2, refined in PBE0-D3(BJ). Only the potential's own saddle, which lies close by, was followed downhill to both sides.", "check_against_measurements": "This kind of step is unchecked, as the check had no such case. A check on 9 measured activation energies (of β-hydride elimination from alkyls of B, Al and Ga, and of the decay of SiH4, Si2H6 and GeH4) missed its marks, as only 5 gave a saddle in PBE0. With ωB97M-V added for such saddles, 9 of the same cases give one, and ωB97M-V is off by a mean of 10 kJ/mol (6.3%), and most on Si2H6, whose saddle lies under its products. Its changes between like molecules are 83% off, and too few are clear for a verdict.", "notes": ["The saddle lies below the separate reactants, which first bind to each other.", "In enthalpy the saddle lies below the separate products, so parting those takes more than this barrier."], "from_the_separate_reactants_to_the_saddle_without_tunnelling": {"enthalpy_at_298_K_kJ_per_mol": {"ωB97M-V": -38.4, "PBE0-D3(BJ)": -44.8, "r²SCAN-D4": -41.4, "ωB97M(2)": -37.8, "CCSD(T)": -39.4}, "agreement": "The 5 values agree on its sign. They span 7 kJ/mol, or 18% of ωB97M-V's.", "its_parts_kJ_per_mol": {"ωB97M-V electronic energy": -30.5, "spin–orbit shift": 0.1, "PBE0-D3(BJ) zero-point energy": -4.9, "heating to 298 K": -3.0}, "PBE0-D3(BJ)_entropy_at_298_K_J_per_mol_K": -147, "ωB97M-V_Gibbs_energy_at_1_bar_kJ_per_mol": {"298 K": 5, "500 K": 37, "700 K": 67}, "D3(BJ)_dispersion's_part_of_PBE0's_value_kJ_per_mol": -11.3}, "saddle_in_PBE0-D3(BJ)": {"imaginary_wavenumber_cm⁻¹": 1266, "breaking": [{"bond": "N–H", "length_Å": 1.296, "order": 0.45}, {"bond": "La–N", "length_Å": 2.515, "order": 0.47}], "forming": [{"bond": "N–H", "length_Å": 1.337, "order": 0.39}, {"bond": "La–N", "length_Å": 2.546, "order": 0.46}], "moving_hydrogen's_intrinsic_charge_e": 0.28, "centre's_intrinsic_charge_e": 1.16, "atoms_Å": "La 0.000 0.000 0.000; C -2.213 0.711 2.333; C -2.753 -0.572 1.724; N -1.983 -0.977 0.584; C -2.523 -2.142 -0.056; H -2.792 1.013 3.206; H -1.174 0.600 2.667; H -2.262 1.537 1.614; H -3.811 -0.412 1.451; H -2.770 -1.357 2.504; H -3.541 -1.982 -0.449; H -1.903 -2.447 -0.909; H -2.580 -3.013 0.619; C 3.187 -0.080 -1.850; C 2.189 -0.792 -2.740; N 0.829 -0.576 -2.304; C -0.120 -1.249 -3.158; H 3.114 -0.423 -0.814; H 4.209 -0.258 -2.187; H 3.023 1.001 -1.859; H 2.323 -0.451 -3.781; H 2.420 -1.869 -2.752; H -0.003 -2.342 -3.138; H -1.147 -1.028 -2.845; H -0.036 -0.937 -4.211; C 1.019 -1.777 2.926; C 1.830 -0.497 2.850; N 1.586 0.208 1.624; C 2.423 1.364 1.477; H -0.055 -1.579 2.845; H 1.297 -2.460 2.118; H 1.186 -2.297 3.871; H 1.598 0.132 3.729; H 2.901 -0.749 2.948; H 2.298 2.096 2.292; H 2.192 1.902 0.543; H 3.497 1.118 1.431; N -0.033 1.805 -1.795; H 0.475 0.713 -2.273; H -0.863 2.095 -2.298; H 0.618 2.578 -1.856"}}, "rates": {"method": "Transition-state theory for this one path, with no tunnelling or recrossing, for a free precursor molecule in 100 Pa of the co-reactant. It's capped where the step or its reverse would outrun the collisions of hard spheres 5 Å across. Where the two bind by over about 90 kJ/mol, most of the precursor can be held as their complex, and reacts more slowly than this. It's the forward rate alone, in the high-pressure limit, so a small molecule at a reactor's pressure can be far slower, and a surface far faster. The rates aren't checked against measurements, and an error of 10 kJ/mol changes one 8-fold at 300 °C. The methods share their entropies, whose error can be tenfold too, and isn't in the spread.", "200 °C": {"log10_of_the_rate_per_s": {"ωB97M-V": 6.4, "PBE0-D3(BJ)": 7.0, "r²SCAN-D4": 6.7, "ωB97M(2)": 6.3, "CCSD(T)": 6.5}, "spread_across_methods_in_powers_of_ten": 0.6, "at the cap that the reactants' meeting sets": ["PBE0-D3(BJ)"], "in_ωB97M-V": {"set_by": "the saddle", "ΔH_kJ_per_mol": -37, "log10_of_the_prefactor_of_exp(−ΔH/RT)_per_s": 2.3}}, "300 °C": {"log10_of_the_rate_per_s": {"ωB97M-V": 5.7, "PBE0-D3(BJ)": 6.3, "r²SCAN-D4": 6.0, "ωB97M(2)": 5.7, "CCSD(T)": 5.8}, "spread_across_methods_in_powers_of_ten": 0.6, "in_ωB97M-V": {"set_by": "the saddle", "ΔH_kJ_per_mol": -36, "log10_of_the_prefactor_of_exp(−ΔH/RT)_per_s": 2.4}}, "400 °C": {"log10_of_the_rate_per_s": {"ωB97M-V": 5.2, "PBE0-D3(BJ)": 5.7, "r²SCAN-D4": 5.5, "ωB97M(2)": 5.2, "CCSD(T)": 5.3}, "spread_across_methods_in_powers_of_ten": 0.5, "in_ωB97M-V": {"set_by": "the saddle", "ΔH_kJ_per_mol": -35, "log10_of_the_prefactor_of_exp(−ΔH/RT)_per_s": 2.5}}}, "species": [{"species": "La(NEtMe)3", "name": "tris(ethylmethylamido)lanthanum", "formula": "C9H24LaN3", "spin": "singlet", "starts_relaxed": {"by the learned potential": 56, "by DFT, until clearly higher": 2}, "in_PBE0-D3(BJ)": {"bonds_to_the_centre": [{"ligand": "NEtMe", "count": 2, "distances_Å": {"La–N": 2.285}, "bond_order": 0.94, "relaxed_force_constant_N_per_m": 172, "ligand's_intrinsic_charge_e": -0.36}, {"ligand": "NEtMe", "count": 1, "distances_Å": {"La–N": 2.275}, "bond_order": 0.97, "relaxed_force_constant_N_per_m": 181, "ligand's_intrinsic_charge_e": -0.34}], "angles_degrees": {"N–La–N": [110, 113, 114]}, "centre's_charge_e": {"intrinsic": 1.05, "Bader": 1.98}, "dipole_moment_D": 2.89, "highest_filled_level_eV": -5.24, "orbital_gap_eV": 4.15, "zero_point_energy_kJ_per_mol": 855.2, "entropy_at_298_K_J_per_mol_K": 615, "strongest_harmonic_infrared_bands_[cm⁻¹,km/mol]": [[1254, 219], [2918, 414], [2927, 304], [2934, 441], [2965, 268]], "atoms_Å": "La 0.000 0.000 0.000; C -2.298 0.456 2.276; C -2.614 -0.931 1.738; N -1.799 -1.271 0.606; C -2.180 -2.536 0.040; H -2.918 0.696 3.140; H -1.255 0.544 2.604; H -2.497 1.225 1.519; H -3.687 -0.964 1.474; H -2.495 -1.663 2.557; H -3.224 -2.543 -0.317; H -1.545 -2.791 -0.814; H -2.091 -3.364 0.763; C 3.278 -0.691 -1.612; C 2.136 -1.087 -2.526; N 0.855 -0.750 -1.970; C -0.217 -1.089 -2.867; H 3.169 -1.149 -0.626; H 4.238 -1.003 -2.026; H 3.311 0.392 -1.475; H 2.276 -0.597 -3.506; H 2.197 -2.170 -2.734; H -0.245 -2.161 -3.123; H -1.199 -0.859 -2.420; H -0.172 -0.536 -3.819; C 1.021 -1.645 3.151; C 1.874 -0.417 2.901; N 1.557 0.214 1.651; C 2.456 1.293 1.353; H -0.043 -1.397 3.171; H 1.172 -2.389 2.365; H 1.272 -2.110 4.106; H 1.754 0.286 3.745; H 2.938 -0.715 2.923; H 2.426 2.103 2.101; H 2.209 1.762 0.384; H 3.507 0.973 1.267"}}, {"species": "NH3", "name": "ammonia", "formula": "H3N", "smiles": "N", "spin": "singlet"}, {"species": "La(NH2)(NEtMe)2", "name": "amidobis(ethylmethylamido)lanthanum", "formula": "C6H18LaN3", "spin": "singlet", "starts_relaxed": {"by the learned potential": 44, "by DFT, until clearly higher": 3}, "in_PBE0-D3(BJ)": {"bonds_to_the_centre": [{"ligand": "NH2", "count": 1, "distances_Å": {"La–N": 2.278}, "bond_order": 1.05, "relaxed_force_constant_N_per_m": 183, "ligand's_intrinsic_charge_e": -0.39}, {"ligand": "NEtMe", "count": 2, "distances_Å": {"La–N": 2.29}, "bond_order": 0.96, "relaxed_force_constant_N_per_m": 171, "ligand's_intrinsic_charge_e": -0.36}], "angles_degrees": {"N–La–N": [120]}, "centre's_charge_e": {"intrinsic": 1.11, "Bader": 2.02}, "dipole_moment_D": 0.27, "highest_filled_level_eV": -5.33, "orbital_gap_eV": 4.26, "zero_point_energy_kJ_per_mol": 633.5, "entropy_at_298_K_J_per_mol_K": 531, "strongest_harmonic_infrared_bands_[cm⁻¹,km/mol]": [[473, 142], [1243, 190], [2924, 240], [2935, 306], [2941, 278]], "atoms_Å": "La 0.000 0.000 0.000; N -2.040 0.199 -0.994; H -2.226 0.355 -1.979; H -2.946 0.149 -0.542; C -2.302 -0.291 2.505; C -0.955 -0.487 3.177; N 0.142 -0.396 2.251; C 1.396 -0.593 2.926; H -2.483 -1.052 1.739; H -3.114 -0.362 3.230; H -2.376 0.694 2.033; H -0.850 0.260 3.984; H -0.956 -1.466 3.688; H 2.237 -0.536 2.224; H 1.583 0.161 3.708; H 1.462 -1.578 3.417; C 0.615 0.451 -3.327; C 1.984 0.383 -2.676; N 1.907 0.194 -1.252; C 3.224 0.137 -0.675; H 0.702 0.593 -4.405; H 0.047 -0.472 -3.168; H 0.025 1.286 -2.937; H 2.536 1.308 -2.919; H 2.561 -0.431 -3.149; H 3.826 -0.697 -1.069; H 3.805 1.057 -0.855; H 3.174 0.006 0.412"}}, {"species": "HNEtMe", "name": "ethylmethylamine", "formula": "C3H9N", "smiles": "CCNC", "spin": "singlet"}], "run_times": ["search over shapes, conformers and spins, with the learned potential OrbMol-v2, 4 runs (4 to 37 atoms): 11 to 463 s each on 4 vCPUs (AMD EPYC).", "PBE0-D3(BJ) relaxations and vibrations, in the DFT code, 2 runs (28 to 37 atoms): 615 to 1,052 s each on 16 vCPUs (AMD EPYC, Intel Xeon).", "single points in four functionals, with PBE0's charges and bond orders, in the DFT code, 3 runs (28 to 41 atoms): 228 to 497 s each on 16 vCPUs (AMD EPYC).", "PBE0-D3(BJ) relaxations and vibrations, in the DFT code, 2 runs (4 to 13 atoms): 7 to 25 s each on 4 vCPUs (AMD EPYC).", "single points in four functionals, with PBE0's charges and bond orders, in the DFT code, 2 runs (4 to 13 atoms): 15 to 39 s each on 4 vCPUs (AMD EPYC).", "PBE0 single points without and with spin–orbit coupling, in the DFT code, 2 runs (37 to 41 atoms): 43 to 48 s each on 16 vCPUs (AMD EPYC, Intel Xeon).", "CCSD(T) in a triple-zeta basis, and MP2 in a quadruple-zeta one, in the DFT code, 3 runs (28 to 41 atoms): 56 to 175 s each on one H200.", "PBE0 single points without and with spin–orbit coupling, in the DFT code, 2 runs (4 to 13 atoms): 3 to 6 s each on 4 vCPUs (AMD EPYC).", "CCSD(T) in a triple-zeta basis, and MP2 in a quadruple-zeta one, in the DFT code (4 atoms): 3 s on 4 vCPUs (AMD EPYC).", "PBE0 single points without and with spin–orbit coupling, in the DFT code (28 atoms): 21 s on 8 vCPUs (AMD EPYC).", "CCSD(T) in a triple-zeta basis, and MP2 in a quadruple-zeta one, in the DFT code (13 atoms): 26 s on 8 vCPUs (AMD EPYC).", "search for the saddle point, with the learned potential OrbMol-v2 (41 atoms): 1,387 s on 4 vCPUs (AMD EPYC).", "PBE0-D3(BJ) saddle search and vibrations, in the DFT code (41 atoms): 722 s on 16 vCPUs (AMD EPYC)."]}